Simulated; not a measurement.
{"formula": "K2PdWS4", "space_group": "Fddd", "property": "electric field gradients and quadrupole couplings", "method": {"name": "r²SCAN+rVV10", "program": "dft", "known_error": "In our tests on 74 crystals, 83 quadrupole couplings of various elements lay typically 10% from the measured ones, and within 25% four times in five, though small ones can be far off."}, "notes": ["The gradients are for atoms at rest. Vzz is the tensor's principal value of largest size. A coupling is the size of eQVzz/h, for the isotope's tabulated quadrupole moment Q (Stone, IAEA, INDC(NDS)-0833, 2021).", "Spin–orbit coupling is left out, which can move the gradients at and beside W. In our tests it moved some heavy elements' by next to nothing, and Bi's in Bi₂Se₃ by over half.", "We haven't compared a gradient at W with measurement, so the known error doesn't cover it."], "caution": "Some of these results are doubtful; see the notes after them.", "structure": {"origin_choice": 2, "cell": {"a": 5.555, "b": 12.818, "c": 22.887}, "sites": [["K", "16g", 0.125, 0.125, 0.3027], ["Pd", "8a", 0.125, 0.125, 0.125], ["W", "8b", 0.125, 0.125, 0.625], ["S", "32h", 0.0981, 0.271, 0.8183]], "relaxed_in": "r²SCAN+rVV10", "starting_structure": "a calculated one from the Alexandria database"}, "values": {"sites": {"K": {"Vzz_1e21_V_per_m2": -1.48, "asymmetry": 0.6, "Vzz_axis": "towards a neighbouring S", "isotope": "39K", "quadrupole_coupling_size_MHz": 2.16, "highest_NQR_line_MHz": 1.15}, "Pd": {"Vzz_1e21_V_per_m2": null}, "W": {"Vzz_1e21_V_per_m2": -18.7, "asymmetry": 0.05}, "S": {"Vzz_1e21_V_per_m2": -4.21, "asymmetry": 0.8, "isotope": "33S", "quadrupole_coupling_size_MHz": 7.06, "highest_NQR_line_MHz": 3.89}}}, "ground_state": {"method": "r²SCAN+rVV10", "program": "dft", "energy_above_hull_meV_per_atom": 40, "magnetic_order": "none"}, "notes_on_the_results": {"notes": ["In 10²¹ V/m², Vzz comes out as −6.47 (asymmetry 0.08) at Pd. That isn't given as a value, since it's what is left of large parts that cancel, on which our codes have disagreed.", "Where the asymmetry is near 1, Vzz's sign and axis say little.", "The remaining notes are on the crystal's structure and ground state.", "At its size, the gap in r²SCAN+rVV10 is typically 20 to 40% too narrow, by our tests, and can be under half the real one."]}, "run_times": {"this_property": ["r²SCAN+rVV10 single point with electric field gradients (16 atoms, 160 k-points): 19 s on 16 vCPUs (Intel Xeon)."]}}